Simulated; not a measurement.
{"series": "Cu–F pairs in conductors", "what_changes": "the host", "about": "These values are gathered from the members' own records, and the series may have further members that aren't given here. A pair of members is compared in the methods that have both. The methods disagree on it if two put it in opposite orders, each by more than any stated margin, and it's otherwise too close to tell if one is within that margin. Signs are counted likewise. A percentage is null where the mean size is within the margin. Agreement between methods doesn't show that they're right.", "quantities": [{"quantity": "the greatest binding energy among the forms calculated, positive where the two attract, in eV", "methods_and_checks": [{"for": ["Al, with Cu (in place of Al) and F (off-centre in a vacancy of Al)"], "about": "Plane-wave PAW DFT in VASP 6.6.1, at 0 K and with no zero-point energy, in one periodic supercell of the ideal crystal. The learned potential PET-MAD proposed starts, and r²SCAN relaxed them. PBEsol and RPBE are single points on those structures, scaled to each one's own volume, and might themselves prefer others. r²SCAN is corrected to a denser k-mesh, on which the other two ran self-consistently. All three share r²SCAN's correction for elastic images. Against five measured pairs of substitutional metals in Cu and Ag, r²SCAN's mean error is 0.03 eV (29%), and it missed our mark on their differences, so close members may be out of order. It binds six measured pairs with interstitial guests in Nb and Ta 8 to 80% too weakly, which met our mark for two interstitials, and missed it for an interstitial with a substitutional guest. Compounds haven't been checked. In three tests in Al and Cu, a larger cell moved r²SCAN's values by 0.001 to 0.08 eV (2 to 60%)."}, {"for": ["Mo, with Cu (in place of Mo) and F (off-centre in a vacancy of Mo)", "Ru, with Cu (in place of Ru) and F (off-centre in a vacancy of Ru)"], "about": "Plane-wave PAW DFT in VASP 6.6.1, at 0 K and with no zero-point energy, in one periodic supercell of the ideal crystal. The learned potential PET-MAD proposed starts, and r²SCAN relaxed them. PBEsol and RPBE are single points on those structures, scaled to each one's own volume, and might themselves prefer others. All three share r²SCAN's corrections for a denser k-mesh and for elastic images. Against five measured pairs of substitutional metals in Cu and Ag, r²SCAN's mean error is 0.03 eV (29%), and it missed our mark on their differences, so close members may be out of order. It binds six measured pairs with interstitial guests in Nb and Ta 8 to 80% too weakly, which met our mark for two interstitials, and missed it for an interstitial with a substitutional guest. Compounds haven't been checked. In three tests in Al and Cu, a larger cell moved r²SCAN's values by 0.001 to 0.08 eV (2 to 60%)."}], "members": [{"member": "Al, with Cu (in place of Al) and F (off-centre in a vacancy of Al)", "note": "r²SCAN's are 2.40 Å apart. Its own record lists doubts.", "r²SCAN": 0.113, "PBEsol": 0.053, "RPBE": 0.08}, {"member": "Mo, with Cu (in place of Mo) and F (off-centre in a vacancy of Mo)", "note": "r²SCAN's are 2.58 Å apart. Its own record lists doubts.", "r²SCAN": 0.556, "PBEsol": 0.533, "RPBE": 0.507}, {"member": "Ru, with Cu (in place of Ru) and F (off-centre in a vacancy of Ru)", "note": "r²SCAN's are 2.23 Å apart. Its own record lists doubts.", "r²SCAN": 0.511, "PBEsol": 0.501, "RPBE": 0.495}], "agreement": {"margin": 0.02, "all methods": {"on_each_member's_sign": {"agree": 3, "disagree": 0}, "on_each_pair's_order": {"agree": 2, "disagree": 0, "too_close_to_tell": 1}}, "PBEsol against r²SCAN": {"on_each_member's_sign": {"agree": 3, "disagree": 0}, "on_each_pair's_order": {"agree": 3, "disagree": 0}, "mean_difference": -0.031, "mean_absolute_difference_as_percent_of_the_mean_size": 7.9, "mean_absolute_difference_in_changes_between_members_as_percent_of_their_mean_size": 11.3}, "RPBE against r²SCAN": {"on_each_member's_sign": {"agree": 3, "disagree": 0}, "on_each_pair's_order": {"agree": 2, "disagree": 0, "too_close_to_tell": 1}, "mean_difference": -0.0327, "mean_absolute_difference_as_percent_of_the_mean_size": 8.3, "mean_absolute_difference_in_changes_between_members_as_percent_of_their_mean_size": 7.4}}}, {"quantity": "the binding energy of the closest form calculated (r²SCAN's lowest of any within 0.15 Å of the least distance), positive where the two attract, in eV", "methods_and_checks": [{"for": ["Al, with Cu (in place of Al) and F (off-centre in a vacancy of Al)"], "about": "Plane-wave PAW DFT in VASP 6.6.1, at 0 K and with no zero-point energy, in one periodic supercell of the ideal crystal. The learned potential PET-MAD proposed starts, and r²SCAN relaxed them. PBEsol and RPBE are single points on those structures, scaled to each one's own volume, and might themselves prefer others. r²SCAN is corrected to a denser k-mesh, on which the other two ran self-consistently. All three share r²SCAN's correction for elastic images. Against five measured pairs of substitutional metals in Cu and Ag, r²SCAN's mean error is 0.03 eV (29%), and it missed our mark on their differences, so close members may be out of order. It binds six measured pairs with interstitial guests in Nb and Ta 8 to 80% too weakly, which met our mark for two interstitials, and missed it for an interstitial with a substitutional guest. Compounds haven't been checked. In three tests in Al and Cu, a larger cell moved r²SCAN's values by 0.001 to 0.08 eV (2 to 60%)."}, {"for": ["Mo, with Cu (in place of Mo) and F (off-centre in a vacancy of Mo)", "Ru, with Cu (in place of Ru) and F (off-centre in a vacancy of Ru)"], "about": "Plane-wave PAW DFT in VASP 6.6.1, at 0 K and with no zero-point energy, in one periodic supercell of the ideal crystal. The learned potential PET-MAD proposed starts, and r²SCAN relaxed them. PBEsol and RPBE are single points on those structures, scaled to each one's own volume, and might themselves prefer others. All three share r²SCAN's corrections for a denser k-mesh and for elastic images. Against five measured pairs of substitutional metals in Cu and Ag, r²SCAN's mean error is 0.03 eV (29%), and it missed our mark on their differences, so close members may be out of order. It binds six measured pairs with interstitial guests in Nb and Ta 8 to 80% too weakly, which met our mark for two interstitials, and missed it for an interstitial with a substitutional guest. Compounds haven't been checked. In three tests in Al and Cu, a larger cell moved r²SCAN's values by 0.001 to 0.08 eV (2 to 60%)."}], "members": [{"member": "Al, with Cu (in place of Al) and F (off-centre in a vacancy of Al)", "note": "r²SCAN's are 2.40 Å apart. Its own record lists doubts.", "r²SCAN": 0.113, "PBEsol": 0.053, "RPBE": 0.08}, {"member": "Mo, with Cu (in place of Mo) and F (off-centre in a vacancy of Mo)", "note": "r²SCAN's are 2.38 Å apart. Its own record lists doubts.", "r²SCAN": 0.387, "PBEsol": 0.381, "RPBE": 0.359}, {"member": "Ru, with Cu (in place of Ru) and F (off-centre in a vacancy of Ru)", "note": "r²SCAN's are 2.23 Å apart. Its own record lists doubts.", "r²SCAN": 0.511, "PBEsol": 0.501, "RPBE": 0.495}], "agreement": {"margin": 0.02, "all methods": {"on_each_member's_sign": {"agree": 3, "disagree": 0}, "on_each_pair's_order": {"agree": 3, "disagree": 0}}, "PBEsol against r²SCAN": {"on_each_member's_sign": {"agree": 3, "disagree": 0}, "on_each_pair's_order": {"agree": 3, "disagree": 0}, "mean_difference": -0.0253, "mean_absolute_difference_as_percent_of_the_mean_size": 7.5, "mean_absolute_difference_in_changes_between_members_as_percent_of_their_mean_size": 13.6}, "RPBE against r²SCAN": {"on_each_member's_sign": {"agree": 3, "disagree": 0}, "on_each_pair's_order": {"agree": 3, "disagree": 0}, "mean_difference": -0.0257, "mean_absolute_difference_as_percent_of_the_mean_size": 7.6, "mean_absolute_difference_in_changes_between_members_as_percent_of_their_mean_size": 4.3}}}]}